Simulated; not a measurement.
{"formula": "LiCaP3O9", "space_group": "P-1", "property": "vacancy", "of": {"defect": "Ca vacancy", "charge": 0}, "method": {"name": "r²SCAN supercell, relaxed in a fixed cell", "program": "dft", "known_error": "In 25 pure metals the vacancy's energy was 0.3 eV from the measured one on average and up to 1.1 eV off, and five vacancies other than O's in compounds with a gap were 0.2 to 1.1 eV too low; no alloy or metallic compound was checked, and of magnetic compounds only two oxides, whose O vacancies were 0.3 and 0.9 eV too high."}, "notes": ["It is in a supercell of 112 atoms that repeats every 11.4 Å.", "In the compound the chemical potential of Ca is at most its element's, and wherever it is lower, the vacancy costs less by as much.", "Only the neutral defect was calculated, though in a crystal with a gap a charged one may cost less.", "The remaining notes are on the crystal's structure and ground state.", "The gap in r²SCAN is typically 20 to 30% too narrow, by our tests."], "caution": "Some of these results are doubtful; see the notes after them.", "structure": {"cell": {"a": 6.671, "b": 6.943, "c": 7.354, "alpha": 83.59, "beta": 81.11, "gamma": 81.9}, "sites": [["Li", "2i", 0.0332, 0.1662, 0.1743], ["Ca", "2i", 0.4831, 0.776, 0.8577], ["P", "2i", 0.0998, 0.6139, 0.212], ["P", "2i", 0.2821, 0.8443, 0.4482], ["P", "2i", 0.3495, 0.2924, 0.7705], ["O", "2i", 0.1382, 0.7602, 0.0498], ["O", "2i", 0.1376, 0.3628, 0.7031], ["O", "2i", 0.1652, 0.4028, 0.1917], ["O", "2i", 0.1829, 0.6691, 0.39], ["O", "2i", 0.2248, 0.8535, 0.6513], ["O", "2i", 0.2527, 0.022, 0.3174], ["O", "2i", 0.344, 0.1149, 0.9065], ["O", "2i", 0.4382, 0.4532, 0.8353], ["O", "2i", 0.4769, 0.2378, 0.5752]], "relaxed_in": "r²SCAN", "starting_structure": "a measured one from the Crystallography Open Database"}, "values": {"formation_energy_with_its_atom_put_in_its_element_eV": 12.9, "the_same_with_no_atom_moved_eV": 13.4, "element_as": "fcc Ca (space group Fm-3m)", "change_of_net_moment_muB": 2.0}, "ground_state": {"method": "r²SCAN", "program": "dft", "energy_above_hull_meV_per_atom": 0, "magnetic_order": "none"}, "notes_on_the_results": {"notes": ["Relaxing moves the nearest atoms: 8 O by 0.06 to 0.29 Å outwards.", "The crystal's gap in r²SCAN is 6.56 eV, and the vacancy leaves 2.0 empty states about 0.2 eV above the valence band. Its filled levels lie up to about 0.1 eV above the valence band.", "Many real oxides, nitrides and halides trap a hole on one or two anions beside a cation's vacancy, and a functional without exact exchange tends to spread it. So such a vacancy's empty levels may lie much deeper in the gap, and nothing here shows that it is a shallow acceptor.", "A learned potential (PET-OMat) gave DFT its first guess. It also pushed the atoms around this vacancy to look for other minima, and the lowest that it reached in that way led DFT to the same energy as another starting structure. From the undistorted crystal, DFT reached the same energy. Four further starting structures for DFT had a new bond between two of the vacancy's anions. Those gave no clearly lower form. Also relaxed: the same site from a starting structure with bonded anions, 1.78 eV higher (its largest move is O's 1.40 Å and its shortest new contact is O–O at 1.65 Å)."]}, "run_times": {"this_property": ["The learned potential PET-OMat, relaxations of a supercell with a vacancy (111 atoms, 1 defect position): 5.8 min on 16 vCPUs (AMD EPYC).", "r²SCAN relaxation in a fixed cell, 14 runs (8 k-points): from 61 s (112 atoms, 9 steps) to 3.0 min (111 atoms, spin-polarised, 8 steps) on 16 vCPUs, summing to 26 min.", "r²SCAN single point, 31 runs: from 7 s (28 atoms, 32 k-points) to 4.1 min (111 atoms, 8 k-points, spin-polarised) on 16 vCPUs, summing to 40 min.", "Together these used 19 vCPU-hours.", "Its runs, timed or not, include those on the perfect crystal, but not any shared ones behind its element's energy."]}}